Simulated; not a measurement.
{"formula": "Sm2Mn3Cu9P7", "space_group": "P-6", "property": "plasma frequency and Fermi velocity", "method": {"name": "r²SCAN", "program": "Our DFT code and BoltzTraP2 26.3.1", "known_error": "In our tests on 28 metals, its plasma frequencies missed the measured ones by 13% in the median and were mostly too high, most of all in the magnets Fe and FeSn, at 1.7 and 2.6 times the measured."}, "notes": ["BoltzTraP2 interpolated the bands from 1430 irreducible k-points. The sums over the Fermi surface are at 300 K, without spin–orbit coupling, averaged over magnetic domains. The plasma frequency is Drude's, unscreened. All electrons are taken to have one mean free path λ, which isn't calculated. Correlations that make electrons heavier are left out.", "These are the figures of the magnetic order that is given, and can change much with that order.", "The remaining notes are on the crystal's structure and ground state.", "Sm is calculated as trivalent, with its 4f electrons held in the core, so their moment and levels are left out. Its PAW file is pslibrary's, regenerated with an added f projector that was set by agreement with VASP.", "r²SCAN can give a metal moments that are too large, or that the real one lacks, and can choose the wrong order."], "caution": "The crystal's structure or ground state is in some doubt; see the notes after the results.", "values": {"plasma_frequency_eV": 1.11, "rms_fermi_velocity_1e5_m_per_s": 2.81, "resistivity_times_mean_free_path_1e-16_ohm_m2": 118, "lowest_plasma_frequency_eV": 0.87, "highest_plasma_frequency_eV": 1.47, "resistivity_times_mean_free_path_along_best_axis_1e-16_ohm_m2": 68.7, "resistivity_times_mean_free_path_along_worst_axis_1e-16_ohm_m2": 185, "spin_polarisation_of_current_percent": -6}, "structure": {"cell": {"a": 9.549, "c": 3.814}, "sites": [["Sm", "1a", 0, 0, 0], ["Sm", "1d", "1/3", "2/3", 0.5], ["Mn", "3j", 0.4473, 0.2077, 0], ["Cu", "3j", 0.0948, 0.7194, 0], ["Cu", "3k", 0.0426, 0.2843, 0.5], ["Cu", "3k", 0.5029, 0.4511, 0.5], ["P", "1f", "2/3", "1/3", 0.5], ["P", "3j", 0.0798, 0.4554, 0], ["P", "3k", 0.2491, 0.2104, 0.5]], "relaxed_in": "r²SCAN", "starting_structure": "a measured one from the Crystallography Open Database"}, "ground_state": {"method": "r²SCAN", "program": "our DFT code", "energy_above_hull_meV_per_atom": 0, "magnetic_order_without_4f_moments": "ferrimagnetic", "kind_of_order_is_decided_in_this_method": false}, "notes_on_the_results": {"notes": ["The plasma frequency is 0.87 eV in the ab plane and 1.47 along c, with a root mean square of 1.11.", "The resistivity times λ is 185 × 10⁻¹⁶ Ω m² in the ab plane and 68.7 along c, with a harmonic mean of 118.", "The mean plasma frequency is 0.76 eV for the majority spin and 0.81 eV for the minority spin, which add in squares. In these sums the two spins have 0.04 and 0.04 states per eV and atom, with root-mean-square velocities of 2.68 and 2.94 × 10⁵ m/s. With one relaxation time, the current's spin polarisation is 6%, in favour of the minority spin.", "The remaining notes are on the crystal's structure and ground state.", "The magnetic order is undecided, since the lowest states are too close to rank with confidence.", "A non-collinear magnetic order, of which none was calculated, is likely to be lower.", "In its magnetic order, a distortion shifts atoms by up to 0.03 Å, which is averaged out in the structure that is given."]}, "run_times": {"this_property": ["Our DFT code, r²SCAN single point with band energies, 15 runs (21 atoms, 468 k-points, spin-polarised): from 88 s (bands at 72 k-points) to 4.3 min (bands at 259 k-points) on 16 vCPUs, summing to 36 min.", "BoltzTraP2, band interpolation and Boltzmann transport, 4 runs (21 atoms): from 3 s (12 bands, 72 irreducible k-points) to 11 s (13 bands, 1,430 irreducible k-points) on 4 vCPUs (AMD EPYC), summing to 22 s.", "Together these used 9.6 vCPU-hours."]}}